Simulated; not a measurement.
{"formula": "Fe(IO3)3", "space_group": "P6_3", "property": "magnetocrystalline anisotropy and orbital moments", "method": {"name": "r²SCAN with spin–orbit coupling, in the projected form, by second variation, without the spins' canting", "program": "dft", "known_error": "On insulators with first-row d³ or high-spin d⁵ ions in our tests, it missed the measured anisotropy by up to 0.35 meV per magnetic atom. On eight of those in the DFT code, second variation missed by up to 0.13 meV, which was half of that crystal's measured value, and gave the wrong sign for one with a tiny anisotropy. r²SCAN has no unique form for spins that can tilt. On 60 random magnets with small cells, in the DFT code but with older PAW data and coarser k-meshes, the spin–orbit part in its multicollinear form, which we trust less, differed from the projected form's by a median of 21%, and had the other sign for 6."}, "notes": ["The anisotropy is for 0 K, and includes the dipolar energy. We haven't tested the orbital moments against measurements.", "An element's sites are numbered as they come in the structure.", "The remaining notes are on the crystal's structure and ground state.", "r²SCAN can choose the wrong magnetic order, or give one to a crystal that really has none."], "caution": "Some of these results are doubtful; see the notes after them.", "structure": {"cell": {"a": 9.277, "c": 5.251}, "sites": [["Fe", "2b", "1/3", "2/3", 0], ["I", "6c", 0.0216, 0.3363, 0.3621], ["O", "6c", 0.0503, 0.2229, 0.1112], ["O", "6c", 0.1273, 0.5466, 0.2169], ["O", "6c", 0.1885, 0.7115, 0.7705]], "relaxed_in": "r²SCAN", "starting_structure": "a calculated one from the Materials Project"}, "values": {"anisotropy_constant_MJ_per_m3": -0.12, "anisotropy_energy_meV_per_magnetic_atom": -0.14, "easy_plane_at_right_angles_to": "c", "direction_is_clear_of_the_known_error": false, "orbital_moments_μB": {"spins along c": {"Fe": 0.016}, "spins along a": {"Fe": 0.016}}}, "ground_state": {"method": "r²SCAN", "program": "dft", "energy_above_hull_meV_per_atom": 0, "magnetic_order": "antiferromagnetic"}, "notes_on_the_results": {"notes": ["In the calculated order, spins are parallel out to 5.25 Å, and opposed in all of the Fe–Fe pairs at 5.96 Å. The real crystal's pattern can be another.", "Spin–orbit coupling is added to the collinear state by second variation. In r²SCAN the spin moments within atomic spheres are Fe ±3.93, O2 ±0.07, O3 ±0.09 μB. Without spin–orbit coupling, and on a rough k-mesh, the gap is about 2.0 eV.", "The spins come out lying in the plane at right angles to c. Along c they cost 0.141 meV per magnetic atom more, so K = −0.116 MJ/m³, to within about 0.002 from the k-points and their smearing. In our tests on insulators semilocal functionals have missed by as much as this K, so which direction is easiest is in some doubt.", "In meV per magnetic atom, the energy along a less that along c is made of −0.170 from spin–orbit coupling in second variation and +0.029 from the dipolar fields between the atoms (without a sample's shape). Half the change in each element's spin–orbit energy is Fe −0.080, I −0.078, O −0.006. That splits what two elements cause together equally between them, and would add up to the first part if second order were exact.", "Orbital moments are means over a site's atoms, projected on orthogonalised (Löwdin) atomic orbitals, in second variation, and positive where parallel to the atom's spin.", "The dipolar part is summed over the spin density of the run without spin–orbit coupling. It leaves out each atom's field on itself, taking an atom to be all the points that lie nearest to it. With touching spheres as the atoms, it would be +0.028 meV per magnetic atom, in place of +0.029.", "In its projected form, r²SCAN sees the spin density only along the direction that is being tested, so a tilt of the spins away from that direction has no exchange field. Symmetry lets the spins cant when they lie along some of these directions. The projected form leaves out the energy of that canting, which can exceed the whole anisotropy, and reverse its sign. Second variation in the multicollinear form, which includes canting but can also give an ion a false anisotropy, above all one of spin ½, would make the whole energy along a less that along c −0.196 meV per magnetic atom, in place of −0.141.", "The finest k-mesh has 360 points, with a smearing of 0.05 eV. The directions are compared by their free energies at that smearing. The PAW data and the cutoff, of 594 eV, are the defaults of the DFT code.", "The remaining notes are on the crystal's structure and ground state.", "Without a U, the gap in r²SCAN of a compound with moments on an open d shell can be several times too narrow."]}, "run_times": {"this_property": ["r²SCAN single point (26 atoms, 45 k-points, spin-polarised): 38 s on 8 vCPUs (Intel Xeon).", "NumPy and SciPy, dipolar sum over the spin density: 24 s on 8 vCPUs (Intel Xeon).", "r²SCAN single point with force-theorem magnetic anisotropy, continued from the converged state, 2 runs (26 atoms, 45 k-points, 360-point k-mesh for the non-self-consistent bands, spin-polarised): 5.0 to 5.6 min each on 8 vCPUs (Intel Xeon).", "Together these used 93 vCPU-minutes."]}}